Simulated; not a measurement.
{"formula": "Sc3In", "space_group": "Pm-3m", "property": "relaxed structure and formation energy", "method": {"name": "r²SCAN", "program": "dft", "known_error": "On alloys and other crystals with few anions or none in our tests, it missed measured formation enthalpies by 0.05 eV per atom and volumes by 1.5% on average. Its competing phases and elements may have used one too. Put on one zero, their energies agreed within 0.13 meV per atom in nine of ten, but about one magnetic run in fifty ended in another state."}, "notes": ["A learned potential took the relaxation's first steps, and DFT finished it. No distortion of lower symmetry was looked for, except any that an order of spins or orbitals brings, so the crystal may be unstable against one.", "The hull is built from a list of measured and predicted phases of these elements, in the same method. Most of those were relaxed by a learned potential and then loosely by DFT, which in a few left the potential's cell as it was.", "In our tests the cohesive energies of 22 transition metals missed by 0.4 eV per atom on average, and a compound carries its elements' errors in proportion.", "The states at the Fermi level are averaged over about 0.1 eV.", "A real form can lie above another if it is made at high pressure or temperature. DFT can also misrank two forms, as r²SCAN puts rutile above anatase, and hcp Co above bcc.", "r²SCAN can give a metal moments that are too large, or that the real one lacks, and can choose the wrong order."], "caution": "Some of these results are doubtful; see the notes after them.", "structure": {"cell": {"a": 4.525}, "sites": [["Sc", "3c", 0, 0.5, 0.5], ["In", "1a", 0, 0, 0]], "relaxed_in": "r²SCAN", "before_relaxation": {"source": "a calculated one from the Materials Project", "space_group": "Pm-3m", "cell": {"a": 4.53}, "sites": [["Sc", "3c", 0, 0.5, 0.5], ["In", "1a", 0, 0, 0]]}}, "values": {"formation_energy_eV_per_atom": -0.364, "energy_above_hull_meV_per_atom": 17, "cohesive_energy_eV_per_atom": 3.98, "band_gap_eV": 0.0, "states_at_fermi_level_per_eV_per_atom": 0.6, "unenhanced_sommerfeld_coefficient_mJ_per_K2_per_mol_of_atoms": 1.42, "density_g_per_cm3": 4.48, "volume_Å3_per_atom": 23.16, "magnetic_order": "ferromagnetic", "kind_of_order_is_decided_in_this_method": true, "net_moment_μB_per_formula_unit": 1.9, "dimensions_of_bonding": 3, "is_polar": false, "nearest_neighbours_Å": {"Sc–In": 3.2, "Sc–Sc": 3.2}, "neighbours": {"Sc": "8 Sc at 3.20 Å and 4 In at 3.20 Å [cuboctahedron]", "In": "12 Sc at 3.20 Å [cuboctahedron]"}, "lowest_mixture_of_other_formulas": [{"formula": "Sc2In", "space_group": "P6_3/mmc", "share_of_atoms": 0.75, "formation_energy_eV_per_atom": -0.477, "structure_is_from": "the Materials Project"}, {"formula": "Sc", "share_of_atoms": 0.25}], "energy_above_that_mixture_meV_per_atom": -7}, "measured": ["Measured on Sc3In (hexagonal, P63/mmc): density 4.38 g/cm³.", "Measured on Sc3In (P63/mmc): saturation moment per atom 0.0413 μB.", "Measured on Sc3In (P63/mmc): saturation moment per atom 0.0338 μB.", "Measured on Sc3In (hexagonal, P63/mmc): saturation moment per atom 0.045 μB.", "Measured on Sc3In (P63/mmc): volume 23.13 Å³/atom (diffraction)."], "notes_on_the_results": {"notes": ["The formation energy is relative to hcp Sc (ferromagnetic in r²SCAN, unlike the real metal; the moments lower it by about 40 meV per atom) and tetragonal In.", "The crystal lies 17 meV per atom above another structure of this formula, a measured one (COD 2310365) in space group P6_3/mmc. That structure has a formation energy of −0.382 eV per atom and 23.1 Å³ per atom, and is listed with 8 atoms in its primitive cell. On its own mesh of k-points, that structure's gap is zero in r²SCAN.", "The relaxed crystal is itself among the listed phases, one from the Materials Project, and the Materials Project or the COD lists a sample in its space group."]}, "run_times": {"relaxation_and_ground_state": ["r²SCAN single point, 8 runs: from 2 s (4 atoms, 500 k-points, light settings) to 46 s (8 atoms, 1,728 k-points, spin-polarised) on 4 vCPUs, summing to 99 s.", "r²SCAN relaxation, 4 runs (spin-polarised): from 9 s (4 atoms, 500 k-points, 4 steps) to 44 s (8 atoms, 192 k-points, 5 steps) on 4 vCPUs, summing to 79 s.", "r²SCAN single point (4 atoms, 500 k-points, spin-polarised, light settings): 43 s on 4 vCPUs (AMD EPYC 7R43).", "r²SCAN single point with band energies (4 atoms, 3,456 k-points, bands at 118 k-points, spin-polarised): 20 s on 4 vCPUs (AMD EPYC 9R45).", "Together these used 16 vCPU-minutes."]}}